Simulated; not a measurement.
{"formula": "NiRh5In6", "space_group": "P2/m", "property": "relaxed structure and formation energy", "method": {"name": "r²SCAN", "program": "dft", "known_error": "On alloys and other crystals with few anions or none in our tests, it missed measured formation enthalpies by 0.05 eV per atom and volumes by 1.5% on average. Its competing phases and elements may have used any of our builds. Put on one zero, their energies agreed within 0.13 meV per atom in nine of ten, but about one magnetic run in fifty ended in another state."}, "notes": ["A learned potential took the relaxation's first steps, and DFT finished it. No distortion of lower symmetry was looked for, except any that an order of spins or orbitals brings, so the crystal may be unstable against one.", "The hull is built from a list of measured and predicted phases of these elements, in the same method. Most of those were relaxed by a learned potential and then loosely by DFT, which in a few left the potential's cell as it was.", "In our tests the cohesive energies of 22 transition metals missed by 0.4 eV per atom on average, and a compound carries its elements' errors in proportion.", "The states at the Fermi level are averaged over about 0.1 eV.", "A label such as Rh1 counts that element's sites, in the structure's order.", "The formation energy is relative to ferromagnetic fcc Ni, fcc Rh and tetragonal In.", "Our list of phases has no other structure of this formula, so none was compared."], "values": {"formation_energy_eV_per_atom": -0.439, "energy_above_hull_meV_per_atom": 30, "cohesive_energy_eV_per_atom": 4.29, "band_gap_eV": 0.0, "states_at_fermi_level_per_eV_per_atom": 0.35, "unenhanced_sommerfeld_coefficient_mJ_per_K2_per_mol_of_atoms": 0.83, "density_g_per_cm3": 10.73, "volume_Å3_per_atom": 16.28, "magnetic_order": "none", "dimensions_of_bonding": 3, "is_polar": false, "nearest_neighbours_Å": {"Rh–In": 2.75, "Ni–In": 2.76}, "neighbours": {"Ni": "8 In at 2.76 Å and 4 Rh (2 at 3.06 and 2 at 3.10 Å)", "Rh1": "8 In (4 at 2.76 and 4 at 2.78 Å), 2 Rh at 3.08 Å and 2 Ni at 3.10 Å", "Rh2": "8 In at 2.75 to 2.79 Å, 1 Ni at 3.06 Å and 3 Rh (2 at 3.10 and 1 at 3.18 Å)", "Rh3": "8 In (4 at 2.77 and 4 at 2.78 Å) and 4 Rh (1 at 3.08, 2 at 3.10 and 1 at 3.14 Å)", "In1": "6 Rh (2 at 2.76 and 4 at 2.78 Å), 2 Ni at 2.76 Å and 4 In (3 at 3.07 and 1 at 3.13 Å)", "In2": "7 Rh at 2.75 to 2.79 Å, 1 Ni at 2.76 Å and 4 In at 3.07 to 3.16 Å"}, "lowest_mixture_of_other_formulas": [{"formula": "Rh5In6", "space_group": "P-3m1", "share_of_atoms": 0.917, "formation_energy_eV_per_atom": -0.512, "structure_is_from": "our own calculations"}, {"formula": "Ni", "share_of_atoms": 0.083}], "energy_above_that_mixture_meV_per_atom": 30}, "structure": {"cell": {"a": 4.592, "b": 6.2, "c": 7.067, "beta": 103.83}, "sites": [["Ni", "1a", 0, 0, 0], ["Rh", "1b", 0, 0.5, 0], ["Rh", "2m", 0.3233, 0, 0.668], ["Rh", "2n", 0.3282, 0.5, 0.6668], ["In", "2j", 0.5, 0.2473, 0], ["In", "4o", 0.1712, 0.249, 0.3312]], "relaxed_in": "r²SCAN", "before_relaxation": {"source": "a calculated one from the Alexandria database", "space_group": "P2/m", "cell": {"a": 4.652, "b": 6.274, "c": 7.146, "beta": 103.7}, "sites": [["Ni", "1a", 0, 0, 0], ["Rh", "1b", 0, 0.5, 0], ["Rh", "2m", 0.3238, 0, 0.6682], ["Rh", "2n", 0.329, 0.5, 0.6673], ["In", "2j", 0.5, 0.2475, 0], ["In", "4o", 0.1708, 0.2492, 0.3314]]}}, "notes_on_the_results": {"notes": ["The relaxed crystal is itself among the listed phases, one from Alexandria.", "No lower state came from starting with parallel or opposed spins."]}, "run_times": {"relaxation_and_ground_state": ["The learned potential PET-OMat, first guess at the structure, which DFT may not use (12 atoms): 7 s on 4 vCPUs (Intel Xeon).", "r²SCAN single point, 5 runs (12 atoms): from 15 s to 23 s (both of those: 180 k-points, light settings) on 4 vCPUs (AMD EPYC), summing to 95 s.", "r²SCAN single point, 8 runs: from 12 s (12 atoms, 180 k-points, spin-polarised, light settings) to 28 s (24 atoms, 90 k-points, spin-polarised, light settings) on 16 vCPUs (AMD EPYC), summing to 2.6 min.", "r²SCAN relaxation, 2 runs (12 atoms): 13 s (200 k-points, 5 steps) and 25 s (440 k-points, 4 steps) on 16 vCPUs (AMD EPYC).", "r²SCAN single point with band energies (12 atoms, 270 k-points, bands at 348 k-points): 23 s on 16 vCPUs (AMD EPYC).", "Together these used 65 vCPU-minutes."]}}